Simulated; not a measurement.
{"series": "Core levels of the products of the adsorption of C2H2 on the metals, nitrides and oxides that meet in selective deposition", "what_changes": "the surface", "about": "These values are gathered from the members' own records, and the series may have further members that aren't given here. A pair of members is compared in the methods that have both. The methods disagree on it if two put it in opposite orders, each by more than any stated margin, and it's otherwise too close to tell if one is within that margin. Signs are counted likewise. A percentage is null where the mean size is within the margin. Agreement between methods doesn't show that they're right.", "quantities": [{"quantity": "C 1s binding energy from the clean face's vacuum level, in eV", "methods_and_checks": ["Plane-wave PAW DFT in VASP 6.6.1, as the difference of total energies with and without a core hole, corrected on a surface for the hole's periodic images. Each functional takes the same structure, which r²SCAN+rVV10 in our DFT code relaxed, mostly from a learned potential's proposal. Each element's binding energies are tied to one measured line, so the functionals' agreement on their size shows little, and it's their changes between members that test them. The runs have a frozen core, and on our test molecules r²SCAN's 2p shifts of Al, Si, P and S were on average 6 to 7% larger than all-electron PySCF's, by up to 0.6 eV, and some metals' were off by as large a share or more. A small shift whose initial- and final-state parts nearly cancel can be off by a larger one. A member with unlike atoms of an element gives the sort that its note names. Unless the quantity names an element, that atom can be of another element from one member to the next, as the one that binds comes first. Outside metals each face has its own zero, its vacuum level, so a change of binding energy between faces includes that of their potentials, and spectra wouldn't show it as it stands. Members can differ in their site and coverage, and their own records have the known errors."], "members": [{"member": "Si(100)-(2×1), with one H on each dimer atom", "note": "1s of C in C2H2, bonded to H and C, and to Si of the surface; its own record has a doubt. Its energy was slow to settle, probably as electrons drifted into a level that the hole pulls down, so every functional's value may include some or all of that transfer.", "r²SCAN": 288.47, "HSE06": 288.54, "PBEsol": 288.54}, {"member": "amorphous SiO₂ with 4.1 OH per nm²", "note": "1s of C in C2H2, bonded to H and C, and to O of the surface; its sort is unchecked against measurements", "r²SCAN": 292.55, "HSE06": 292.65, "PBEsol": 292.47}, {"member": "α-cristobalite SiO₂(101) with 4.9 single silanols per nm²", "note": "1s of C in C2H2, bonded to H and C, and to Si of the surface; its sort is unchecked against measurements", "r²SCAN": 289.55, "HSE06": 289.63, "PBEsol": 289.65}, {"member": "α-cristobalite SiO₂(101) with 2.4 OSiMe₃ and 2.4 OH per nm²", "note": "1s of C in C2H2, bonded to H and C, and to Si of the surface; its sort is unchecked against measurements", "r²SCAN": 288.36, "HSE06": 288.41, "PBEsol": 288.46}], "agreement": {"margin": 0.1, "all methods": {"on_each_member's_sign": {"agree": 4, "disagree": 0}, "on_each_pair's_order": {"agree": 5, "disagree": 0, "too_close_to_tell": 1}}, "HSE06 against r²SCAN": {"on_each_member's_sign": {"agree": 4, "disagree": 0}, "on_each_pair's_order": {"agree": 6, "disagree": 0}, "mean_difference": 0.075, "mean_absolute_difference_as_percent_of_the_mean_size": 0.0, "mean_absolute_difference_in_changes_between_members_as_percent_of_their_mean_size": 1.2}, "PBEsol against r²SCAN": {"on_each_member's_sign": {"agree": 4, "disagree": 0}, "on_each_pair's_order": {"agree": 5, "disagree": 0, "too_close_to_tell": 1}, "mean_difference": 0.0475, "mean_absolute_difference_as_percent_of_the_mean_size": 0.0, "mean_absolute_difference_in_changes_between_members_as_percent_of_their_mean_size": 4.2}}}, {"quantity": "shift from free C2H2's C bonded to H and C, in eV", "methods_and_checks": ["Plane-wave PAW DFT in VASP 6.6.1, as the difference of total energies with and without a core hole, corrected on a surface for the hole's periodic images. Each functional takes the same structure, which r²SCAN+rVV10 in our DFT code relaxed, mostly from a learned potential's proposal. Each element's binding energies are tied to one measured line, so the functionals' agreement on their size shows little, and it's their changes between members that test them. The runs have a frozen core, and on our test molecules r²SCAN's 2p shifts of Al, Si, P and S were on average 6 to 7% larger than all-electron PySCF's, by up to 0.6 eV, and some metals' were off by as large a share or more. A small shift whose initial- and final-state parts nearly cancel can be off by a larger one. A member with unlike atoms of an element gives the sort that its note names. Unless the quantity names an element, that atom can be of another element from one member to the next, as the one that binds comes first. Outside metals each face has its own zero, its vacuum level, so a change of binding energy between faces includes that of their potentials, and spectra wouldn't show it as it stands. Members can differ in their site and coverage, and their own records have the known errors."], "members": [{"member": "Si(100)-(2×1), with one H on each dimer atom", "note": "1s of C in C2H2, bonded to H and C, and to Si of the surface; counted from free C2H2's C bonded to H and C; its own record has a doubt. Its energy was slow to settle, probably as electrons drifted into a level that the hole pulls down, so every functional's value may include some or all of that transfer.", "r²SCAN": -2.89, "HSE06": -2.86, "PBEsol": -2.93}, {"member": "amorphous SiO₂ with 4.1 OH per nm²", "note": "1s of C in C2H2, bonded to H and C, and to O of the surface; counted from free C2H2's C bonded to H and C; its sort is unchecked against measurements", "r²SCAN": 1.19, "HSE06": 1.25, "PBEsol": 1.0}, {"member": "α-cristobalite SiO₂(101) with 4.9 single silanols per nm²", "note": "1s of C in C2H2, bonded to H and C, and to Si of the surface; counted from free C2H2's C bonded to H and C; its sort is unchecked against measurements", "r²SCAN": -1.81, "HSE06": -1.77, "PBEsol": -1.82}, {"member": "α-cristobalite SiO₂(101) with 2.4 OSiMe₃ and 2.4 OH per nm²", "note": "1s of C in C2H2, bonded to H and C, and to Si of the surface; counted from free C2H2's C bonded to H and C; its sort is unchecked against measurements", "r²SCAN": -3.0, "HSE06": -2.99, "PBEsol": -3.01}], "agreement": {"margin": 0.1, "all methods": {"on_each_member's_sign": {"agree": 4, "disagree": 0}, "on_each_pair's_order": {"agree": 5, "disagree": 0, "too_close_to_tell": 1}}, "HSE06 against r²SCAN": {"on_each_member's_sign": {"agree": 4, "disagree": 0}, "on_each_pair's_order": {"agree": 6, "disagree": 0}, "mean_difference": 0.035, "mean_absolute_difference_as_percent_of_the_mean_size": 1.6, "mean_absolute_difference_in_changes_between_members_as_percent_of_their_mean_size": 1.2}, "PBEsol against r²SCAN": {"on_each_member's_sign": {"agree": 4, "disagree": 0}, "on_each_pair's_order": {"agree": 5, "disagree": 0, "too_close_to_tell": 1}, "mean_difference": -0.0625, "mean_absolute_difference_as_percent_of_the_mean_size": 2.8, "mean_absolute_difference_in_changes_between_members_as_percent_of_their_mean_size": 4.2}}}, {"quantity": "shift from the substrate's own line, of a surface atom that the species has changed, in eV", "methods_and_checks": ["Plane-wave PAW DFT in VASP 6.6.1, as the difference of total energies with and without a core hole, corrected on a surface for the hole's periodic images. Each functional takes the same structure, which r²SCAN+rVV10 in our DFT code relaxed, mostly from a learned potential's proposal. Each element's binding energies are tied to one measured line, so the functionals' agreement on their size shows little, and it's their changes between members that test them. The runs have a frozen core, and on our test molecules r²SCAN's 2p shifts of Al, Si, P and S were on average 6 to 7% larger than all-electron PySCF's, by up to 0.6 eV, and some metals' were off by as large a share or more. A small shift whose initial- and final-state parts nearly cancel can be off by a larger one. A member with unlike atoms of an element gives the sort that its note names. Unless the quantity names an element, that atom can be of another element from one member to the next, as the one that binds comes first. Outside metals each face has its own zero, its vacuum level, so a change of binding energy between faces includes that of their potentials, and spectra wouldn't show it as it stands. Members can differ in their site and coverage, and their own records have the known errors."], "members": [{"member": "Si(100)-(2×1), with one H on each dimer atom", "note": "2p3/2 of surface Si bonded to H and 2 Si, and to C of the species", "r²SCAN": 0.47, "HSE06": 0.45, "PBEsol": 0.37}, {"member": "amorphous SiO₂ with 4.1 OH per nm²", "note": "1s of surface O bonded to Si, and to C of the species; its sort is unchecked against measurements", "r²SCAN": 0.49, "HSE06": 0.51, "PBEsol": 0.54}, {"member": "α-cristobalite SiO₂(101) with 4.9 single silanols per nm²", "note": "2p3/2 of surface Si bonded to 3 O, and to C of the species; its sort is unchecked against measurements", "r²SCAN": -0.62, "HSE06": -0.61, "PBEsol": -0.58}, {"member": "α-cristobalite SiO₂(101) with 2.4 OSiMe₃ and 2.4 OH per nm²", "note": "2p3/2 of surface Si bonded to O and 2 C, and to C of the species; its sort is unchecked against measurements", "r²SCAN": -2.24, "HSE06": -2.24, "PBEsol": -2.05}], "agreement": {"margin": 0.1, "all methods": {"on_each_member's_sign": {"agree": 4, "disagree": 0}, "on_each_pair's_order": {"agree": 5, "disagree": 0, "too_close_to_tell": 1}}, "HSE06 against r²SCAN": {"on_each_member's_sign": {"agree": 4, "disagree": 0}, "on_each_pair's_order": {"agree": 5, "disagree": 0, "too_close_to_tell": 1}, "mean_difference": 0.0025, "mean_absolute_difference_as_percent_of_the_mean_size": 1.3, "mean_absolute_difference_in_changes_between_members_as_percent_of_their_mean_size": 1.4}, "PBEsol against r²SCAN": {"on_each_member's_sign": {"agree": 4, "disagree": 0}, "on_each_pair's_order": {"agree": 5, "disagree": 0, "too_close_to_tell": 1}, "mean_difference": 0.045, "mean_absolute_difference_as_percent_of_the_mean_size": 9.9, "mean_absolute_difference_in_changes_between_members_as_percent_of_their_mean_size": 9.5}}}]}